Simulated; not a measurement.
{"formula": "K2TaCl4F2", "space_group": "C2/m", "property": "magnetic ground state among collinear orders", "method": {"name": "r²SCAN+rVV10", "program": "dft", "known_error": "On insulators without a U in our tests, it told rightly whether a magnet has a net moment or is an antiferromagnet in 124 of 135, missed measured ordered moments by 0.4 μB on average, and gave an order to 9 of 22 that really have none. Its competing phases and elements may have used any of our builds. Put on one zero, their energies agreed within 0.13 meV per atom in nine of ten, but about one magnetic run in fifty ended in another state."}, "notes": ["The moments are spins alone, and a site's is that within a sphere whose radius is about 0.4 of its atom's shortest bond. That holds only a third to three quarters of a 4d or 5d ion's spin.", "The values with spin–orbit coupling rest on a further run, with no atom moved and the spins started along c. All the others leave it out.", "Without a U, the gap in r²SCAN+rVV10 of a compound with moments on an open d shell can be several times too narrow.", "The magnetic orders were compared without spin–orbit coupling, which is strong on Ta, and can change which is lowest."], "caution": "Some of these results are doubtful; see the notes after them.", "values": {"magnetic_order": "antiferromagnetic", "kind_of_order_is_decided_in_this_method": true, "net_moment_μB_per_formula_unit": 0.0, "site_moments_μB": {"Ta": [0.33, -0.33]}, "with_spin_orbit": {"sizes_of_spin_moments_μB": {"Ta": 0.33}}, "without_it_on_the_same_k_points": {"sizes_of_spin_moments_μB": {"Ta": 0.33}}, "list_of_orders": [{"order": "the ground state's order (spins opposed in all of the Ta–Ta pairs at 6.49 Å and none at 6.53 Å)", "energy_meV_per_magnetic_atom": -7.1}, {"order": "spins opposed in none of the Ta–Ta pairs at 6.49 Å and all at 6.53 Å", "energy_meV_per_magnetic_atom": -7.1}, {"order": "spins opposed in none of the Ta–Ta pairs at 6.49 Å and half at 6.53 Å", "energy_meV_per_magnetic_atom": -3.6}, {"order": "spins opposed in all of the Ta–Ta pairs at 6.49 Å and half at 6.53 Å", "energy_meV_per_magnetic_atom": -3.6}, {"order": "parallel spins", "energy_meV_per_magnetic_atom": 0}]}, "structure": {"cell": {"a": 8.563, "b": 9.871, "c": 6.486, "beta": 130.21}, "sites": [["K", "4g", 0, 0.2171, 0], ["Ta", "2c", 0, 0, 0.5], ["Cl", "4h", 0, 0.2473, 0.5], ["Cl", "4i", 0.2891, 0, 0.983], ["F", "4i", 0.171, 0, 0.4064]], "relaxed_in": "r²SCAN+rVV10", "starting_structure": "a calculated one, made by putting other elements into a structure from the Materials Project or the Crystallography Open Database and relaxing it with the learned potential PET-OMat"}, "ground_state": {"method": "r²SCAN+rVV10", "program": "dft", "energy_above_hull_meV_per_atom": 16}, "notes_on_the_results": {"notes": ["By their coarse meshes of k-points, the list's energies can be several meV off.", "Spins are opposed in all of the Ta–Ta pairs at 6.49 Å and in none at 6.53 Å. The spins form alternating (001) layers, 5.0 Å apart. With its spins parallel, the net moment is 1.00 μB per formula unit, which counts the spin outside the spheres too.", "This is the lowest state found from seven collinear starts. The list's distances and energies, per Ta, are from rougher runs with fewer k-points, on the structure relaxed from parallel spins. With the full k-points, and relaxed only where that promised a gain, this state lies 7.1 meV per Ta below parallel spins. Relaxing this order promised next to no gain, so its structure is the one to which the parallel start relaxed. The list leaves out further states, from 0.0 up."]}}